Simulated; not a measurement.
{"property": "core-level binding energies and their shifts (XPS)", "surface": "α-cristobalite SiO₂(101) with 4.9 single silanols per nm²", "species": "Pd(acac)2 (bis(acetylacetonato)palladium), adsorbed whole. No atom of it is within bonding distance of the surface. It accepts 2 hydrogen bonds.", "structure_from": "r²SCAN+rVV10 in our DFT code relaxed it, after a search with a learned potential. It's the lowest structure found in which the adsorbate stays whole, and its reactions, which may lead lower, weren't searched for. In that functional it lies at -1.55 eV from the clean slab and the free adsorbate.", "series": ["Core levels after adsorption of compounds of Pd on α-cristobalite SiO₂(101) with 4.9 single silanols per nm², changing the ligands", "Core levels after adsorption of the compounds M(acac)2 on α-cristobalite SiO₂(101) with 4.9 single silanols per nm², changing the central atom M", "Core levels after adsorption of Pd(acac)2 on the metals, nitrides and oxides that meet in selective deposition, changing the surface"], "slab": "The slab was cut from the bulk crystal, with two sheets of tetrahedra. Its lowest layers are held at the bulk's places, and their cut bonds are capped with H. Its top was annealed with the learned potential PET-MAD-S 1.6, and r²SCAN+rVV10 then chose among several forms. Here its cell has 68 O, 32 Si, 30 H, Pd and 10 C in all, on 1.63 nm², which makes 0.61 of the added species per nm².", "definition": "A binding energy is the energy that takes one electron out of that atom's core shell, with the other electrons relaxed and the nuclei held, as in the main line of an X-ray photoelectron spectrum (XPS). It counts from the clean face's vacuum level, with the substrate's own lines held where they are on the clean face, as spectra are aligned in practice. A measured spectrum counts from the sample's Fermi level, and so lies several eV lower, so it's the distances between the lines here, the substrate's included, that compare with one. A shift is this line less the other, so that a positive one is a higher binding energy. Its initial-state part is the change in the depth of the shell's Kohn–Sham level without a hole, and its final-state part is the rest, which is negative where the hole is better screened. Satellites, multiplets and vibrations are left out.", "method": "Plane-wave PAW DFT in VASP 6.6.1, in r²SCAN, HSE06 and PBEsol, all on that one structure, with a cutoff of 450 eV, real-space projectors, Gaussian smearing of 0.05 eV, the Γ point, and the Coulomb kernel cut off across the vacuum. The PAW files are O, Si_GW, H, Pd and C. Each energy is the difference of two self-consistent total energies, with and without the hole (ΔSCF). The hole is spherical and has no spin, and the rest of the core is frozen. The runs have no spin. The electron leaves the slab. Our own classical correction turns the thin slab, with a hole in every cell, into a thick solid with one hole. It treats the hole as a charge in a layered dielectric (after Komsa and Pasquarello, Phys. Rev. Lett. 110, 095505, 2013), whose permittivity is the slab's own answer to a field in r²SCAN. With a hole the bands' fillings are held, with few or no empty bands, so VASP's warnings of too few bands and of their order are expected. The energy is minimised until a step gains under 3 meV, or for at most 16 steps (twice, if those still gain over 30), in PBEsol from the ground state's orbitals, and then in each other functional from the last one's. That aims at the state which grows out of the ground state, though where the hole pulls an empty level down, electrons can drift into it. Charges are Bader's, from critic2, and count the hole's own. They're only a rough guide to a shift, since a hole makes its atom's basin swell, and the border between two atoms of one element moves easily. So a species' gain of Bader electrons overstates what the hole draws from the slab, most of all where its atom is bonded to the surface. A bond here is a distance within about 0.4 Å of the sum of two covalent radii.", "scale": "The calculation gives only differences, so each functional is made to match one measured line of each element, which no shift depends on: Pd 3d5/2 at 335.08 eV from the Fermi level in palladium (as given by NIST Technical Note 1289), with HSE06 made to match r²SCAN on PdCp(allyl) gas instead; O 1s at 539.9 eV in H2O gas (as given by Ozaki et al., 2016); C 1s at 290.84 eV in CH4 gas (as given by Wang and Chong, 2025); Si 2p3/2 at 107.1 eV in SiH4 gas (our estimate from the 107.3 eV that Ozaki et al., 2016 give for Si 2p, which we take for the doublet's centre). ", "known_errors": "Our lab check was on OH, water and small molecules on oxides, half of them on TiO₂. r²SCAN missed 14 measured shifts between two lines of one element in one sample by 0.30 eV on average, or 11% of their mean size (HSE06 by 0.31 eV and PBEsol by 0.29 eV), and by 1.1 at most, and had the right sign in 14 of the 14 of 0.2 eV or more. It missed 4 distances between lines of unlike elements by 0.34 eV on average, or 0.16% (HSE06 by 0.26 eV and PBEsol by 0.53 eV), and by 0.5 at most. That met our own marks. It had no case like this one, with such a species on this sort of substrate, so these values' errors may be larger. A transition metal's own line in a compound is less sure: r²SCAN missed 6 measured shifts of Ti, Cr, Fe and Co between gases by 0.45 eV on average, or 18% (HSE06 by 0.30 eV). The scale of Pd is set in a metallic crystal, and carries over to other materials less well. On such scales r²SCAN's binding energies of gases were off from measurements by -0.1 to +0.1 eV for Sn, -1.2 to -0.3 eV for Ti, -1.1 to -0.3 eV for Cr, +0.3 to +0.4 eV for Fe and +0.2 to +0.9 eV for Co (at most 0.3%), and no other element was tested. A distance between such a line and another element's has that error too, and shifts between like compounds should be surer. On the molecules by which we chose the PAW files, r²SCAN's shifts differed on average from those of all-electron PySCF, whose whole core relaxes, by 0.12 eV for Pd (in a shift of only 0.0; 2 molecules; 0.01 eV in the final-state part alone), 0.03 eV for O (2%; 8 molecules; 0.05 eV in the final-state part alone), 0.05 eV for C (1%; 10 molecules; 0.03 eV in the final-state part alone) and 0.18 eV for Si (7%; 6 molecules; 0.11 eV in the final-state part alone). In tests on a few insulators and semiconductors, a line moved by 0.03 eV on average and 0.16 at most with the holes twice as far apart, at the same coverage (21 holes, in PBEsol); by 0.03 eV on average and 0.10 at most with a thicker slab (9 holes, in PBEsol); by 0.01 eV on average and 0.08 at most with a finer k-mesh (15 holes, in PBEsol); by 0.03 eV on average and 0.13 at most with a cutoff of 600 eV and exact projectors (9 holes, in r²SCAN). Between our thin slabs of one compound, the distance of the substrate's own lines from each other varies by up to about 0.4 eV (0.7 in SrTiO₃). No shift of a surface species from a free molecule was checked against measurements, and such a one also has the error of the face's vacuum level. The lines are for this coverage, and include the field of the species in the other cells. In three PBEsol tests outside metals, a quarter of the coverage moved a line by 0.14 to 0.37 eV, or 14 to 27% of the species' change to the vacuum level. A line also depends on its structure: bonds 0.02 Å shorter moved one molecule's Hf 4f by 0.22 eV.", "substrate": {"about": "Its own lines are of a hole on one atom near the clean slab's middle, which is only 4 Å under its outermost atoms, moved by their initial-state shifts to the mean of that element's atoms there.", "binding_energy_eV": {"Si 2p3/2": {"r²SCAN": 108.64, "HSE06": 108.69, "PBEsol": 108.4}, "O 1s": {"r²SCAN": 537.97, "HSE06": 537.95, "PBEsol": 537.94}}, "electronic_permittivity_in_the_slab's_middle_in_r²SCAN": 2.2, "change_of_the_vacuum_level_from_the_clean_face's_in_r²SCAN_eV": -0.73}, "lines": [{"line": "Pd 3d5/2", "atom": "Pd1", "which_is": "Pd in Pd(acac)2 (which has no bond to the surface), bonded to 4 O", "atoms_like_it_with_itself": 1, "bond_lengths_ang": {"O": [1.97, 1.98, 1.99, 1.99]}, "height_over_the_clean_face's_outermost_heavy_atom_ang": 1.8, "binding_energy_eV": {"r²SCAN": 344.03, "HSE06": 344.49, "PBEsol": 343.59}, "shifts": [{"from": "free Pd(acac)2's Pd bonded to 4 O", "eV": {"r²SCAN": 0.72, "HSE06": 0.73, "PBEsol": 0.67}, "initial-state_part_in_r²SCAN_eV": 1.22, "final-state_part_in_r²SCAN_eV": -0.5}], "in_r²SCAN": {"bader_charge_without_and_with_the_hole_e": [0.93, 1.1], "species'_gain_of_bader_electrons_with_the_hole": 0.08, "correction_for_the_hole's_images_already_included_eV": 2.23}}, {"line": "O 1s", "atom": "O2", "which_is": "O in Pd(acac)2 (which has no bond to the surface), bonded to C and Pd", "atoms_like_it_with_itself": 4, "bond_lengths_ang": {"C": [1.27], "Pd": [1.97]}, "height_over_the_clean_face's_outermost_heavy_atom_ang": 1.8, "binding_energy_eV": {"r²SCAN": 537.88, "HSE06": 537.85, "PBEsol": 537.99}, "shifts": [{"from": "the substrate's own line", "eV": {"r²SCAN": -0.09, "HSE06": -0.1, "PBEsol": 0.05}, "initial-state_part_in_r²SCAN_eV": 0.9, "final-state_part_in_r²SCAN_eV": -0.99}, {"from": "free Pd(acac)2's O bonded to C and Pd", "eV": {"r²SCAN": 0.76, "HSE06": 0.76, "PBEsol": 0.72}, "initial-state_part_in_r²SCAN_eV": 1.29, "final-state_part_in_r²SCAN_eV": -0.53}], "in_r²SCAN": {"bader_charge_without_and_with_the_hole_e": [-1.1, -0.69], "species'_gain_of_bader_electrons_with_the_hole": 0.07, "range_of_the_like_atoms'_initial-state_shifts_from_this_one_eV": [-0.04, 0.09], "correction_for_the_hole's_images_already_included_eV": 2.24}}, {"line": "C 1s", "atom": "C3", "which_is": "C in Pd(acac)2 (which has no bond to the surface), bonded to O and 2 C", "atoms_like_it_with_itself": 4, "bond_lengths_ang": {"O": [1.28], "C": [1.4, 1.49]}, "height_over_the_clean_face's_outermost_heavy_atom_ang": 1.9, "binding_energy_eV": {"r²SCAN": 292.65, "HSE06": 292.93, "PBEsol": 292.59}, "shifts": [{"from": "free Pd(acac)2's C bonded to O and 2 C", "eV": {"r²SCAN": 0.61, "HSE06": 0.61, "PBEsol": 0.58}, "initial-state_part_in_r²SCAN_eV": 1.18, "final-state_part_in_r²SCAN_eV": -0.57}], "in_r²SCAN": {"bader_charge_without_and_with_the_hole_e": [0.67, -0.37], "species'_gain_of_bader_electrons_with_the_hole": 0.08, "correction_for_the_hole's_images_already_included_eV": 2.23}}, {"line": "C 1s", "atom": "C4", "which_is": "C in Pd(acac)2 (which has no bond to the surface), bonded to 3 H and C", "atoms_like_it_with_itself": 4, "bond_lengths_ang": {"H": [1.09, 1.09, 1.09], "C": [1.5]}, "height_over_the_clean_face's_outermost_heavy_atom_ang": 1.9, "binding_energy_eV": {"r²SCAN": 290.71, "HSE06": 290.76, "PBEsol": 290.68}, "shifts": [{"from": "free Pd(acac)2's C bonded to 3 H and C", "eV": {"r²SCAN": 0.15, "HSE06": 0.15, "PBEsol": 0.12}, "initial-state_part_in_r²SCAN_eV": 0.71, "final-state_part_in_r²SCAN_eV": -0.56}], "in_r²SCAN": {"bader_charge_without_and_with_the_hole_e": [-0.04, -1.13], "species'_gain_of_bader_electrons_with_the_hole": 0.05, "range_of_the_like_atoms'_initial-state_shifts_from_this_one_eV": [-0.02, 0.07], "correction_for_the_hole's_images_already_included_eV": 2.24}}, {"line": "C 1s", "atom": "C5", "which_is": "C in Pd(acac)2 (which has no bond to the surface), bonded to H and 2 C", "atoms_like_it_with_itself": 2, "bond_lengths_ang": {"H": [1.08], "C": [1.39, 1.4]}, "height_over_the_clean_face's_outermost_heavy_atom_ang": 1.9, "binding_energy_eV": {"r²SCAN": 290.0, "HSE06": 290.03, "PBEsol": 290.06}, "shifts": [{"from": "free Pd(acac)2's C bonded to H and 2 C", "eV": {"r²SCAN": 0.49, "HSE06": 0.49, "PBEsol": 0.47}, "initial-state_part_in_r²SCAN_eV": 1.0, "final-state_part_in_r²SCAN_eV": -0.51}], "in_r²SCAN": {"bader_charge_without_and_with_the_hole_e": [0.1, -1.26], "species'_gain_of_bader_electrons_with_the_hole": 0.07, "range_of_the_like_atoms'_initial-state_shifts_from_this_one_eV": [0.0, 0.2], "correction_for_the_hole's_images_already_included_eV": 2.23}}], "agreement_of_the_functionals": {"shifts_whose_sign_they_agree_on": 5, "shifts_whose_sign_they_disagree_on": 0, "other_shifts_within_0.1_eV_of_zero_in_one_or_more": 1, "their_mean_span": "0.05 eV, or 12% of the shifts' mean size"}, "clean_face's_top_atoms'_binding_energies_in_r²SCAN_eV": ["O bonded to H and Si, 0.3 Å deep: 538.52", "O bonded to 2 Si, 1.3 Å deep: 538.13", "O bonded to 2 Si, 1.9 Å deep: 538.04", "O bonded to 2 Si, 2.9 Å deep: 537.98"], "structure": {"about": "In Å, with z along the outward normal. The atoms with lines are numbered, and the rest of the species and the slab's nearest atoms follow.", "cell_ang": [[12.857, 0.0, 0.0], [-2.052, 12.692, 0.0], [0.0, 0.0, 22.0]], "atoms": ["Pd1 0.00 0.00 0.00", "O2 -1.89 0.55 0.03", "C3 -0.02 -2.89 0.17", "C4 -3.73 1.99 0.17", "C5 1.38 -2.91 0.16", "C 3.71 -2.08 -0.16", "C 2.24 -1.84 -0.04", "O 1.90 -0.60 -0.12", "C -0.79 -4.15 0.36", "O -0.74 -1.84 0.01", "H 3.96 -3.14 -0.16", "H 4.09 -1.64 -1.09", "H 4.23 -1.59 0.66", "H 1.83 -3.89 0.24", "H -0.19 -4.91 0.85", "H -1.07 -4.55 -0.62", "H -1.70 -3.96 0.93", "C 0.74 4.07 0.87", "C 0.00 2.82 0.53", "O 0.74 1.83 0.21", "C -1.40 2.83 0.54", "C -2.26 1.75 0.25", "H 1.56 3.83 1.56", "H 1.20 4.47 -0.04", "H 0.09 4.82 1.32", "H -1.88 3.76 0.82", "H -4.28 1.11 0.53", "H -4.01 2.11 -0.88", "H -4.04 2.88 0.71", "H 2.63 0.43 -1.32", "H -2.20 -2.02 -0.98", "H -1.18 3.65 -1.37", "O 2.71 4.14 -1.70", "H -2.97 -4.74 -1.97", "O -2.65 -5.64 -2.09", "O -4.99 2.69 -3.07", "H 2.69 3.18 -1.68", "O 3.55 -1.29 -3.60", "O 1.09 -5.47 -1.73", "O 2.99 0.86 -2.12", "O -2.83 -2.21 -1.71", "O -6.50 1.14 -1.63", "O 6.57 -2.50 -2.05", "H -7.41 0.88 -1.43", "O -0.94 4.12 -2.19", "H 1.03 -6.44 -1.80", "O -0.16 -3.86 -3.48", "Si -6.29 1.74 -3.13", "Si 3.45 -2.84 -4.04", "O 2.42 -3.63 -3.08", "Si 2.75 0.11 -3.55", "O -1.29 -0.47 -3.07", "Si 1.20 -4.69 -3.15"]}, "run_times": ["the ground state of a slab in VASP, in PBEsol and then r²SCAN and then HSE06, with its answer to a field (141 atoms): 1,343 s on 16 vCPUs (AMD EPYC).", "a core hole of a slab in VASP, in PBEsol and then r²SCAN and then HSE06, 5 runs (141 atoms): 1,034 to 1,205 s each on 16 vCPUs (AMD EPYC, Intel Xeon)."]}